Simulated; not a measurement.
{"formula": "Tl2NpBr8", "space_group": "C2/m", "property": "relaxed structure and formation energy", "method": {"name": "r²SCAN+rVV10", "program": "dft", "known_error": "On compounds of Pa to Cm in our tests, with or without rVV10, it missed over 50 measured formation enthalpies by 0.07 to 0.08 eV per atom and 147 volumes by 2.2% on average."}, "notes": ["A learned potential took the relaxation's first steps, and DFT finished it. No distortion of lower symmetry was looked for, except any that an order of spins or orbitals brings, so the crystal may be unstable against one.", "The values with spin–orbit coupling rest on a further run, with no atom moved and the spins started along c. All the others leave it out. With Pa to Cm we haven't tested the coupling's effect on the formation energy against measurement, and it can differ much between functionals and between programs.", "The hull is built from a list of measured and predicted phases of these elements, in the same method. Most of those were relaxed by a learned potential and then loosely by DFT, which in a few left the potential's cell as it was.", "In our tests the cohesive energies of Th to Cm missed by up to 1 eV per atom.", "Without spin–orbit coupling, which lowers free atoms of Tl, Pb, Bi and Po, the cohesive energy is too high.", "The states at the Fermi level are averaged over about 0.1 eV.", "A label such as Br1 counts that element's sites, in the structure's order.", "The formation energy is relative to hcp Tl, α-Np and solid Br₂.", "Our list of phases has no other structure of this formula, so none was compared.", "A partly filled 5f shell has several states in r²SCAN, and a calculation can end in one that is up to 0.1 eV per atom above the lowest, with another gap and another ranking of the magnetic orders.", "The moments on neptunium are the spins alone, without the orbital moment, which opposes the spin and is usually as large or larger. The real moments on neptunium, and their order, may be quite different, or they may vanish.", "Neptunium has no stable isotope, so this crystal is radioactive.", "r²SCAN+rVV10 can give a metal moments that are too large, or that the real one lacks, and can choose the wrong order."], "caution": "Some of these results are doubtful; see the notes after them.", "values": {"formation_energy_eV_per_atom": -1.033, "energy_above_hull_meV_per_atom": 105, "cohesive_energy_eV_per_atom": 2.98, "band_gap_eV": 0.0, "states_at_fermi_level_per_eV_per_atom": 0.31, "unenhanced_sommerfeld_coefficient_mJ_per_K2_per_mol_of_atoms": 0.72, "density_g_per_cm3": 5.65, "volume_Å3_per_atom": 34.35, "magnetic_order": "antiferromagnetic", "kind_of_order_is_decided_in_this_method": true, "net_moment_μB_per_formula_unit": 0.0, "formation_energy_with_spin_orbit_eV_per_atom": -1.008, "band_gap_with_spin_orbit_eV": 0.0, "states_at_fermi_level_with_spin_orbit_per_eV_per_atom": 0.32, "dimensions_of_bonding": 3, "is_polar": false, "nearest_neighbours_Å": {"Np–Br": 2.74, "Tl–Br": 2.92}, "neighbours": {"Tl": "6 Br at 2.92 to 3.06 Å [TlBr₆ octahedron, angles 75 to 102°]", "Np": "6 Br (2 at 2.74 and 4 at 2.76 Å) [NpBr₆ octahedron, angles 86 to 94°]", "Br1": "1 Np at 2.74 Å and 1 Tl at 2.96 Å", "Br2": "3 Tl (1 at 2.92, 1 at 2.97 and 1 at 3.06 Å)", "Br3": "1 Np at 2.76 Å and 1 Tl at 2.97 Å"}, "shortest_distances_of_other_pairs_Å": {"Tl–Tl": 3.95}, "lowest_mixture_of_other_formulas": [{"formula": "Tl2NpBr6", "space_group": "P2_1/c", "share_of_atoms": 0.409, "formation_energy_eV_per_atom": -1.379, "structure_is_from": "Alexandria"}, {"formula": "TlBr3", "space_group": "C2/m", "share_of_atoms": 0.364, "formation_energy_eV_per_atom": -0.577, "structure_is_by_analogy": true}, {"formula": "NpBr4", "space_group": "I4_1/a", "share_of_atoms": 0.227, "formation_energy_eV_per_atom": -1.599, "structure_is_by_analogy": true}], "energy_above_that_mixture_meV_per_atom": 105}, "structure": {"cell": {"a": 12.998, "b": 9.753, "c": 5.973, "beta": 93.56}, "sites": [["Tl", "4i", 0.3888, 0, 0.211], ["Np", "2a", 0, 0, 0], ["Br", "4i", 0.1675, 0, 0.3008], ["Br", "4i", 0.3828, 0, 0.7217], ["Br", "8j", 0.1032, 0.1963, 0.7674]], "relaxed_in": "r²SCAN+rVV10", "before_relaxation": {"source": "a calculated one from the Alexandria database", "space_group": "C2/m", "cell": {"a": 14.032, "b": 10.522, "c": 6.299, "beta": 96.64}, "sites": [["Tl", "4i", 0.3943, 0, 0.2174], ["Np", "2a", 0, 0, 0], ["Br", "4i", 0.1528, 0, 0.2915], ["Br", "4i", 0.3876, 0, 0.7248], ["Br", "8j", 0.0832, 0.1784, 0.7831]]}}, "notes_on_the_results": {"notes": ["Through its 6 Br, Tl shares edges with 2 Tl, and corners with 2 Tl (Tl–Br–Tl 177°) and 3 Np. Through its 6 Br, Np shares corners with 6 Tl.", "r²SCAN puts the filled 5f levels of neptunium too high and the empty ones too low, which can close a gap. Such salts are usually insulators, so the real crystal may well have a gap."]}, "run_times": {"relaxation_and_ground_state": ["The learned potential PET-OMat, first guess at the structure, which DFT may not use (11 atoms): 11 s on 4 vCPUs (Intel Xeon).", "r²SCAN+rVV10 single point, 2 runs (11 atoms): 4.2 min (80 k-points, light settings) and 7.0 min (24 k-points, spin-polarised) on 4 vCPUs (Intel Xeon).", "r²SCAN+rVV10 single point, 17 runs (spin-polarised): from 31 s (11 atoms, 64 k-points, light settings) to 9.3 min (11 atoms, 252 k-points) on 16 vCPUs, summing to 62 min.", "r²SCAN+rVV10 single point (22 atoms, 120 k-points, spin-polarised): 16 min on 32 vCPUs (Intel Xeon).", "r²SCAN+rVV10 relaxation, 3 runs (11 atoms, spin-polarised): from 5.6 min (120 k-points, 7 steps) to 12 min (90 k-points, 14 steps) on 16 vCPUs (Intel Xeon), summing to 24 min.", "r²SCAN+rVV10 single point with band energies (22 atoms, 120 k-points, bands at 178 k-points, spin-polarised): 15 min on 32 vCPUs (Intel Xeon).", "r²SCAN+rVV10 single point with density of states (22 atoms, 30 k-points, 240-point k-mesh for the density of states, spin-polarised): 10 min on 16 vCPUs (Intel Xeon).", "r²SCAN+rVV10+SOC single point with density of states (22 atoms, 30 k-points, 240-point k-mesh for the density of states): 29 min on 16 vCPUs (Intel Xeon).", "Together these used 51 vCPU-hours."]}}